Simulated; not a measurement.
{"formula": "Al8SbAs7", "space_group": "F-43m", "property": "a dopant's or impurity's charge states, levels and formation energy", "of": {"defect": "Cl on Sb's site"}, "series": ["Guests on Sb's site in Al8SbAs7 (F-43m)", "Cl on Sb's site in different crystals"], "results": {"r²SCAN": {"method": {"name": "r²SCAN supercell at one k-point, searched from several starting structures in PBEsol, corrected for its size, and set against HSE06's band edges, with the energies of the states that are stable or nearly so from a larger supercell of 128 atoms at four k-points", "program": "VASP 6.6.1 for the supercells and the alignment of the band edges, and our DFT code for the host's permittivities, gap in HSE06 and competing phases, with our own scripts for the search, the relaxations and the size correction", "known_error": "As it's run here, against 16 measured levels of s and p elements on a site (12 in Si or Ge), this method was 0.09 eV off on average, or 7% of the gap (34% at worst), where guessing mid-gap is 31% off. That passed our mark. It gave no value for 2 more. The tests of the method as it's run here weren't blind: the calculation, and our rules for which values count, were refined after results on those cases had been seen, though nothing was fitted to them. Formation energies were checked only for 8 interstitial 3d metals in Si, and were 0.43 eV (16%) from measured ones on average, and mostly too low.", "formation_energies": "They are VASP's, all lowered by 0.03 eV, which is our DFT code's difference from it on single points at a charge of +2, each with its own elements. That is because VASP's PAW files here are lighter."}, "values": {"host_band_gap_in_HSE06_eV": 1.65, "stable_charges": [2, 1, 0], "further_charges_may_be_stable": true, "transition_levels": [{"charges": "+2/+1", "above_valence_band_eV": 1.26, "below_conduction_band_eV": 0.4}, {"charges": "+1/0", "above_valence_band_eV": 1.42, "below_conduction_band_eV": 0.23}], "formation_energy_with_fermi_level_at_valence_band_top_eV": {"+2": -0.02, "+1": 1.23, "0": 2.65}, "formation_energy_with_fermi_level_in_mid_gap_eV": 1.63, "growth_for_these_energies": {"favours_the_defect": "most", "chemical_potentials_from_elements_at_0_K_eV": {"Cl": -2.37, "Sb": -0.54}, "in_equilibrium_with": ["the phases into which the crystal would decompose, in its place", "elemental Al", "solid AlSb from the Materials Project", "solid AlCl₃ from the Materials Project"]}, "unpaired_electrons": {"+2": 0, "+1": 1, "0": 0}}, "bader_charges": {"method": "Bader's partition of r²SCAN's density in our DFT code, on VASP's structures and spins, in units of e. They are usually much smaller than formal charges.", "by_the_cell's_charge": {"+2": {"guest": -0.94, "atom_that_it_replaces": -1.97, "nearest_neighbours": [{"element": "Al", "count": 4, "mean_charge": 2.07, "in_the_perfect_crystal": 2.07}]}, "+1": {"guest": -0.94, "atom_that_it_replaces": -1.97, "nearest_neighbours": [{"element": "Al", "count": 3, "mean_charge": 2.1, "in_the_perfect_crystal": 2.07}]}, "0": {"guest": -0.94, "atom_that_it_replaces": -1.97, "nearest_neighbours": [{"element": "Al", "count": 3, "mean_charge": 2.09, "in_the_perfect_crystal": 2.07}]}}}, "second_code": {"method": "Our DFT code repeated the stable states in r²SCAN as single points on VASP's structures and spins, with its own PAW files and its own energies of the elements. It then searched each for a lower electronic state, with the spin free and the atoms held. The structures, the band edges, any change in a larger supercell and any hydrogen-like estimate are taken from the first calculation, so those aren't checked.", "levels_above_valence_band": {"(+2/+1)": {"VASP_eV": 1.26, "dft_eV": 1.27, "difference_as_percent_of_the_gap": 1.0}, "(+1/0)": {"VASP_eV": 1.42, "dft_eV": 1.44, "difference_as_percent_of_the_gap": 1.0}}, "formation_energy_from_the_elements_in_mid_gap": {"VASP_eV": -0.17, "dft_eV": -0.2, "difference_as_percent": -20.2}, "search_by_charge": {"+2": "It found no state more than 0.05 eV lower.", "+1": "It found no state more than 0.05 eV lower.", "0": "It found no state more than 0.05 eV lower."}}, "g0w0": {"method": "Our DFT code ran G₀W₀ from r²SCAN, without spin–orbit coupling, on the host's own cell, with a k-mesh of 2×2×2, and on the defect's closed shells, with the supercell's 64 sites and one k-point. A closed shell's quasiparticle gives the level with the atoms held, and our own code corrects that for the cell's size, taking its charge as a point. VASP's energy of the relaxation that follows is added where an electron leaves, and subtracted where one arrives. A level that takes several electrons at once is the mean of its steps. These levels weren't converged in the cell's size or checked against measurements, and a d or f level can depend strongly on the functional from which G₀W₀ starts.", "host's_gap_eV": 1.96, "levels": {"(+2/+1)": {"r²SCAN's_level_as_percent_of_HSE06's_gap": 76, "G₀W₀'s_level_above_its_valence_band_eV": 1.39, "as_percent_of_its_gap": 71, "steps": [{"from_charge": 2, "to_charge": 1, "G₀W₀'s_level_with_the_atoms_held_eV": 1.62, "r²SCAN's_relaxation_energy_eV": 0.22, "change_in_a_larger_supercell_eV": -0.01}]}, "(+1/0)": {"r²SCAN's_level_as_percent_of_HSE06's_gap": 86, "G₀W₀'s_level_above_its_valence_band_eV": 1.46, "as_percent_of_its_gap": 75, "steps": [{"from_charge": 0, "to_charge": 1, "G₀W₀'s_level_with_the_atoms_held_eV": 1.13, "r²SCAN's_relaxation_energy_eV": 0.31, "change_in_a_larger_supercell_eV": 0.03}]}}}}, "HSE06": {"method": {"name": "HSE06 supercell at one k-point, with the atoms relaxed from where r²SCAN left them after a search in PBEsol, and corrected for its size, with r²SCAN's changes of energy in a larger supercell of 128 atoms at four k-points", "program": "Our DFT code, after the semilocal runs in VASP 6.6.1, with our own scripts for the search, the relaxations and the size correction", "known_error": "As it's run here, against 18 measured levels of s and p elements on a site (13 in Si or Ge), this method was 0.08 eV off on average, or 9% of the gap (36% at worst), and mostly too high, where guessing mid-gap is 32% off. That passed our mark. The tests of the method as it's run here weren't blind: the calculation, and our rules for which values count, were refined after results on those cases had been seen, though nothing was fitted to them."}, "values": {"host_band_gap_eV": 1.66, "stable_charges": [2, 1, 0], "further_charges_may_be_stable": true, "transition_levels": [{"charges": "+2/+1", "above_valence_band_eV": 1.3, "below_conduction_band_eV": 0.37}, {"charges": "+1/0", "above_valence_band_eV": 1.39, "below_conduction_band_eV": 0.27}], "capture_of_a_carrier": {"doubt": "In r²SCAN a larger supercell with four k-points makes the relaxation energy 56% higher. Neither cell's value is known to be right. This capture's own is the first cell's, so it and the distance, Huang–Rhys factor, barrier and emission that go with it can't be trusted. The zero-phonon line doesn't depend on it.", "charge_before": 1, "captures": "hole", "zero_phonon_line_eV": 1.3, "relaxation_energy_eV": 0.37, "mean_phonon_energy_meV": 28, "huang_rhys_factor": null, "classical_barrier_to_nonradiative_capture_eV": null, "emission_peak_if_radiative_eV": null, "emission_width_at_300_K_eV": null}}}, "DD-RSH-CAM": {"method": {"name": "DD-RSH-CAM supercell at one k-point, with the atoms relaxed from where r²SCAN left them after a search in PBEsol, and corrected for its size, with r²SCAN's changes of energy in a larger supercell of 128 atoms at four k-points", "program": "Our DFT code, after the semilocal runs in VASP 6.6.1, with our own scripts for the search, the relaxations and the size correction", "known_error": "As it's run here, against 16 measured levels of s and p elements on a site (13 in Si or Ge), this method was 0.10 eV off on average, or 10% of the gap (42% at worst), and mostly too high, where guessing mid-gap is 31% off. That passed our mark. It gave no value for 2 more. The tests of the method as it's run here weren't blind: the calculation, and our rules for which values count, were refined after results on those cases had been seen, though nothing was fitted to them."}, "values": {"host_band_gap_eV": 1.78, "stable_charges": [2, 1, 0], "further_charges_may_be_stable": true, "transition_levels": [{"charges": "+2/+1", "above_valence_band_eV": 1.34, "below_conduction_band_eV": 0.44}, {"charges": "+1/0", "above_valence_band_eV": 1.45, "below_conduction_band_eV": 0.34}], "capture_of_a_carrier": {"doubt": "In r²SCAN a larger supercell with four k-points makes the relaxation energy 56% higher. Neither cell's value is known to be right. This capture's own is the first cell's, so it and the distance, Huang–Rhys factor, barrier and emission that go with it can't be trusted. The zero-phonon line doesn't depend on it.", "charge_before": 1, "captures": "hole", "zero_phonon_line_eV": 1.34, "relaxation_energy_eV": 0.34, "mean_phonon_energy_meV": 28, "huang_rhys_factor": null, "classical_barrier_to_nonradiative_capture_eV": null, "emission_peak_if_radiative_eV": null, "emission_width_at_300_K_eV": null}}}}, "formation_energy_from_the_elements_in_mid_gap": {"about": "The guest comes from its element at 0 K, and any atom that it replaces returns to its own, so no compound limits their chemical potentials. The Fermi level is in the middle of HSE06's gap, and each method has its own lowest charge there. The elements have r²SCAN's structures and magnetic orders in each method, but for weak moments and moves worth under 0.05 eV, and any change that r²SCAN found in a larger supercell is added in each. Unless it's noted otherwise, the r²SCAN and rev-vdW-DF2 values are VASP's, shifted by our DFT code's difference from it on single points in r²SCAN. The HSE06 value comes from the same code and supercells as its levels, with no dispersion forces. The rev-vdW-DF2 value comes from single points in VASP on r²SCAN's structures and spins, at each charge within 0.5 eV of the lowest in r²SCAN. HSE06's and rev-vdW-DF2's formation energies haven't been checked against measurements.", "r²SCAN": {"program": "VASP, shifted towards our DFT code", "charge": 2, "energy_eV": -0.2}, "HSE06": {"program": "our DFT code", "charge": 2, "energy_eV": 0.04, "by_charge_with_fermi_level_at_valence_band_top_eV": {"+2": -1.62, "+1": -0.33, "0": 1.06}}, "rev-vdW-DF2": {"program": "VASP, shifted towards our DFT code", "charge": 2, "energy_eV": -0.5}, "agreement": {"on_the_sign": "too near zero to tell", "spread_eV": 0.54, "spread_as_percent_of_the_mean_size": 219}}, "explaining_quantities": {"about": "These are for the first supercell, and the charges that came out stable, except those whose energy is only an estimate. Each functional relaxes from the last one's structure, and stops once it's predicted to gain under 8 meV more (16 in r²SCAN, after its first step), so distances may be a few hundredths of an Å off its own minimum, or still the last one's. One k-point can split bonds that should be equal, by as much as 6% for a soft centre in a narrow gap, and so a splitting of that size doesn't show a real distortion. A guest's move off its site may be false too. Orbitals are Kohn–Sham ones at the supercell's one k-point, which misses the band edges, and count from that functional's own valence-band top with no correction for the cell's charge, so they aren't transition levels. The nearest atoms needn't all be bonded.", "host_band_edges_on_r²SCAN's_structure_with_the_mean_potentials_aligned": {"r²SCAN": {"valence_band_top_eV": 0.0, "conduction_band_bottom_eV": 1.37}, "HSE06": {"valence_band_top_eV": -0.25, "conduction_band_bottom_eV": 1.4}}, "host_static_permittivity_in_r²SCAN_principal_values": [10.5, 10.5, 10.5], "r²SCAN": {"moments_and_shares": "within VASP's atomic spheres", "nearest_atoms_of_the_replaced_atom_Å": {"Al": [2.59, 2.59, 2.59, 2.59]}, "by_charge": {"+2": {"no_atom_moved_in_this_functional": true, "nearest_atoms_Å": {"Al": [2.62, 2.65, 2.69, 2.71]}, "guest_off_its_site_Å": 0.02, "largest_move_of_a_host_atom_Å": 0.1, "the_cell's_moment_μB": 0, "highest_filled_orbital": {"eV": -0.26, "percent_on_the_guest": 0}, "lowest_empty_orbital": {"eV": 1.57, "percent_on_the_guest": 6}}, "+1": {"nearest_atoms_Å": {"Al": [2.52, 2.57, 2.58, 3.5]}, "guest_off_its_site_Å": 0.2, "largest_move_of_a_host_atom_Å": 0.71, "the_cell's_moment_μB": 1, "moment_on_the_guest_μB": 0.0, "highest_filled_orbital": {"eV": 1.02, "percent_on_the_guest": 1}, "lowest_empty_orbital": {"eV": 1.59, "percent_on_the_guest": 2}}, "0": {"nearest_atoms_Å": {"Al": [2.52, 2.56, 2.57], "As": [3.85]}, "guest_off_its_site_Å": 0.24, "largest_move_of_a_host_atom_Å": 1.05, "the_cell's_moment_μB": 0, "highest_filled_orbital": {"eV": 0.88, "percent_on_the_guest": 0}, "lowest_empty_orbital": {"eV": 2.0, "percent_on_the_guest": 4}}}}, "HSE06": {"moments_and_shares": "Hirshfeld's and Voronoi's, in our DFT code", "nearest_atoms_of_the_replaced_atom_Å": {"Al": [2.58, 2.58, 2.58, 2.58]}, "by_charge": {"+2": {"nearest_atoms_Å": {"Al": [2.64, 2.67, 2.69, 2.73]}, "guest_off_its_site_Å": 0.03, "largest_move_of_a_host_atom_Å": 0.12, "the_cell's_moment_μB": 0, "highest_filled_orbital": {"eV": -0.29, "percent_on_the_guest": 0}, "lowest_empty_orbital": {"eV": 1.88, "percent_on_the_guest": 3}}, "+1": {"nearest_atoms_Å": {"Al": [2.51, 2.57, 2.58, 3.55]}, "guest_off_its_site_Å": 0.23, "largest_move_of_a_host_atom_Å": 0.74, "the_cell's_moment_μB": 1, "moment_on_the_guest_μB": 0.01, "highest_filled_orbital": {"eV": 1.18, "percent_on_the_guest": 1}, "lowest_empty_orbital": {"eV": 1.87, "percent_on_the_guest": 2}}, "0": {"nearest_atoms_Å": {"Al": [2.52, 2.56, 2.57], "As": [3.84]}, "guest_off_its_site_Å": 0.27, "largest_move_of_a_host_atom_Å": 1.06, "the_cell's_moment_μB": 0, "highest_filled_orbital": {"eV": 0.99, "percent_on_the_guest": 0}, "lowest_empty_orbital": {"eV": 2.3, "percent_on_the_guest": 4}}}}, "DD-RSH-CAM": {"moments_and_shares": "Hirshfeld's and Voronoi's, in our DFT code", "nearest_atoms_of_the_replaced_atom_Å": {"Al": [2.58, 2.58, 2.58, 2.58]}, "by_charge": {"+2": {"nearest_atoms_Å": {"Al": [2.63, 2.66, 2.68, 2.72]}, "guest_off_its_site_Å": 0.03, "largest_move_of_a_host_atom_Å": 0.11, "the_cell's_moment_μB": 0, "highest_filled_orbital": {"eV": -0.3, "percent_on_the_guest": 0}, "lowest_empty_orbital": {"eV": 2.0, "percent_on_the_guest": 4}}, "+1": {"nearest_atoms_Å": {"Al": [2.5, 2.56, 2.57, 3.53]}, "guest_off_its_site_Å": 0.23, "largest_move_of_a_host_atom_Å": 0.72, "the_cell's_moment_μB": 1, "moment_on_the_guest_μB": 0.01, "highest_filled_orbital": {"eV": 1.17, "percent_on_the_guest": 1}, "lowest_empty_orbital": {"eV": 1.99, "percent_on_the_guest": 2}}, "0": {"nearest_atoms_Å": {"Al": [2.51, 2.55, 2.56], "As": [3.82]}, "guest_off_its_site_Å": 0.28, "largest_move_of_a_host_atom_Å": 1.05, "the_cell's_moment_μB": 0, "highest_filled_orbital": {"eV": 0.96, "percent_on_the_guest": 0}, "lowest_empty_orbital": {"eV": 2.42, "percent_on_the_guest": 3}}}}}, "structure": {"host": {"relaxed_in": "r²SCAN", "relaxed_by": "our DFT code", "cell": {"a": 11.485}, "sites": [["Al", "16e", 0.13, 0.13, 0.13], ["Al", "16e", 0.6246, 0.6246, 0.6246], ["Sb", "4a", 0, 0, 0], ["As", "4b", 0.5, 0.5, 0.5], ["As", "24g", 0.5005, 0.25, 0.25]], "starting_structure": "an ordered model of a disordered alloy, made by putting other elements into a structure from the Materials Project or the Crystallography Open Database and relaxing it with the learned potential PET-OMat"}, "defect_in_r²SCAN": {"supercell_vectors_Å": [[0.0, 11.485, 0.0], [-11.485, 0.0, 0.0], [0.0, 0.0, 11.485]], "the_16_nearest_atoms_from_the_guest_by_charge_Å": {"+2": [["Al", -1.5, 1.53, -1.52], ["Al", 1.55, -1.52, -1.52], ["Al", -1.54, -1.55, 1.56], ["Al", 1.57, 1.57, 1.56], ["As", -2.83, -0.02, -2.83], ["As", -0.02, -2.84, -2.83], ["As", -2.83, 2.85, 0.05], ["As", -2.84, -2.85, -0.02], ["As", 2.86, -2.84, 0.05], ["As", 0.06, 2.86, -2.84], ["As", -2.84, 0.04, 2.87], ["As", 0.05, -2.84, 2.87], ["As", 2.87, 0.05, -2.84], ["As", -0.02, 2.85, 2.86], ["As", 2.86, -0.03, 2.86], ["As", 2.87, 2.87, -0.03]], "+1": [["Al", -1.39, -1.39, 1.57], ["Al", -1.39, 1.62, -1.43], ["Al", 1.63, -1.4, -1.43], ["Al", 2.03, 2.03, 2.0], ["As", -2.73, -2.74, 0.07], ["As", -2.73, 0.1, -2.76], ["As", 0.1, -2.73, -2.76], ["As", -2.71, 0.14, 2.93], ["As", 0.14, -2.71, 2.93], ["As", -2.71, 2.96, 0.11], ["As", 2.97, -2.71, 0.11], ["As", 0.15, 2.97, -2.75], ["As", 2.97, 0.15, -2.75], ["As", 0.06, 3.01, 2.97], ["As", 3.01, 0.06, 2.97], ["As", 3.0, 3.0, 0.01]], "0": [["Al", -1.37, -1.38, 1.6], ["Al", -1.37, 1.64, -1.4], ["Al", 1.65, -1.37, -1.41], ["As", -2.71, 0.12, -2.74], ["As", 0.12, -2.71, -2.74], ["As", -2.72, -2.73, 0.1], ["Al", 2.25, 2.25, 2.22], ["As", -2.68, 0.16, 2.96], ["As", 0.16, -2.68, 2.96], ["As", -2.69, 2.99, 0.13], ["As", 2.99, -2.69, 0.13], ["As", 0.17, 3.0, -2.72], ["As", 3.0, 0.16, -2.73], ["As", 2.98, 2.97, 0.0], ["As", 0.06, 3.02, 2.97], ["As", 3.02, 0.05, 2.97]]}}}, "notes": {"on all the methods": ["Charges from +2 to 0 were calculated, in a supercell of 64 atoms whose images lie 11.5 Å apart. There, at one mean-value k-point, away from Γ, VASP relaxed 36 defect structures with PBEsol, and then, with r²SCAN, the best at each charge that the defect held. A relaxation stops, often at its first step in the second functional, once it is predicted to gain under 4 meV more in the first or 8 meV in the second (16 after its first step), and that gain is counted. One that runs out of steps may have up to 50 meV left. The size correction (after Kumagai and Oba) uses a static permittivity of 10.5. Of the structures in PBEsol, 20 began from random distortions, at charges of +2, +1 and 0. Where PBEsol left other forms near the best there, the lowest few were relaxed in r²SCAN too. Last, four in PBEsol began from the best structure of a nearby charge. That stage found no clearly lower state that is counted. Since the first supercell's size can decide between close structures, three more of them, at charges of +1 and 0, were relaxed in r²SCAN in a larger one too. No clearly lower state came of that.", "No run was made at a negative charge, since the search stops where PBEsol shows no level of the defect's own for more electrons, so such a state isn't ruled out.", "Only the nearest neighbours are listed, so longer bonds may be left out.", "Every value leaves out spin–orbit coupling, which in r²SCAN narrows the host's gap by 0.13 eV (9%).", "The host was relaxed with its symmetry kept. On a coarser k-mesh that both codes took, VASP's gap with the supercell's PAW files differs from our DFT code's in HSE06 by +0.020 eV (+1.2%), and in DD-RSH-CAM by +0.085 eV (+4.8%). The conduction-band bottom is set by our DFT code's gap, so depths below it from VASP's cells would change by as much against VASP's own.", "DD-RSH-CAM's share of exact exchange comes from the electronic permittivity in r²SCAN, and wasn't made self-consistent. Fitted to the screening in the random-phase approximation on r²SCAN's bands, its inverse range is 1.18 Å⁻¹.", "The search can still miss a lower structure. In 91 settled defects of a random sample, twelve further random starting structures at each charge that they held lowered the least energy at some Fermi level by over 0.1 eV in 11, in r²SCAN's first supercell. The median of those falls was 0.4 eV (17% of the gap), and the largest 1.9 eV. Counting unstable charges too, 27 of 424 states fell by over 0.1 eV. This record's values include no such further random structures.", "To scale any error here, 0.1 eV is 6% of this crystal's gap in HSE06. The tests and other runs of ours that the methods' notes cite mostly used earlier builds of the programs."], "on r²SCAN": ["Aligned by the mean electrostatic potential, HSE06's valence-band top lies 0.25 eV below r²SCAN's, and its conduction-band bottom 0.03 eV above r²SCAN's, whose gap is 1.37 eV with the supercell's settings. Unless it is said below, a deep level stays put while those edges move, so its depth changes by that edge's shift.", "With r²SCAN, VASP also relaxed the states that are stable or nearly so in a larger supercell, of 128 atoms whose images lie 16.2 Å apart, and corrected them likewise. That changed their energies by +0.09 eV at +2, +0.09 eV at +1 and +0.12 eV at 0. In that cell they and the perfect crystal were last relaxed with four k-points in place of one, which by itself changed their energies by up to 0.01 eV. The results include those changes, while the structures and the relaxation that follows a capture are the first cell's. Any other charge takes the change of the nearest one that was repeated.", "At a charge of +2, it has 4 Al at 2.62 to 2.71 Å, where Sb had 4 Al at 2.59 Å. At a charge of +1, with one unpaired electron and 31% of the atoms' spin on one Al, it has 3 Al at 2.52 to 2.58 Å, where Sb had 4 Al at 2.59 Å (of which 1 Al is now 3.50 Å away), and one Al atom has moved 0.7 Å away from the defect's site. At a charge of 0, it has 3 Al at 2.52 to 2.57 Å, where Sb had 4 Al at 2.59 Å (of which 1 Al is now 3.88 Å away), and one Al atom has moved 1.1 Å away from the defect's site.", "These energies put the crystal 20 meV per atom above its competing phases of other formulas, which is within the functional's error, so it is taken as level with them, which narrows the chemical potentials' range or fixes them.", "The atoms then move, by 3.6 amu^½ Å in mass-weighted distance, and give 0.34 eV to phonons. By the forces that set off that motion, the phonons' mean energy is 28 meV. Any error in HSE06's gap passes into these energies. In our tests of an earlier version of this method in GaN, emission peaks were 0.15 to 0.9 eV too low, or 4 to 26% of its gap. In r²SCAN a larger supercell with four k-points makes the relaxation energy 56% higher. Neither cell's value is known to be right. This capture's own is the first cell's, so it and the distance, Huang–Rhys factor, barrier and emission that go with it can't be trusted. The zero-phonon line doesn't depend on it.", "Cl₂ is taken as no richer than at 1000 K and 1 bar, and all else is at 0 K. With the Fermi level less than 0.01 eV above the valence-band top its energy is below zero, so it would form until it had pushed the Fermi level back.", "The charge +1 is stable by only 0.08 eV, which is within this method's error, so it may not be stable at all.", "The chemical potentials rest on energies at 0 K in r²SCAN, by our DFT code, of the elements, the host and any competing phases, each relaxed within its symmetry and searched for lower magnetic states in small cells. Those phases were picked from lists of known and predicted crystals by earlier calculations and learned potentials' estimates, so one may have been missed. Unmeasured cells that seem to be only the host with a little of the guest weren't counted."], "on HSE06": ["Our DFT code then relaxed the perfect cell and three of the defect's structures in HSE06, on the same lattice. The perfect cell's atoms moved by up to 0.01 Å, which gained 0.00 eV, and the defect's structures were given the same moves beforehand. The valence-band top and the gap of 1.66 eV are HSE06's by our DFT code for the crystal's own cell, whose atoms were relaxed likewise, but on a k-mesh and with its symmetry kept. That widened the gap by 0.01 eV.", "At each structure's end our DFT code searched for a lower electronic state, with the net spin free. The atoms were held in that search, so it can miss a state that is lower only once they have moved. For the states that count it found none more than 0.03 eV lower.", "With r²SCAN, VASP also relaxed the states that are stable or nearly so in a larger supercell, of 128 atoms whose images lie 16.2 Å apart, and corrected them likewise. That changed their energies by +0.09 eV at +2, +0.09 eV at +1 and +0.12 eV at 0. In that cell they and the perfect crystal were last relaxed with four k-points in place of one, which by itself changed their energies by up to 0.01 eV. HSE06 wasn't run in that cell, and its energies at those charges are given the same changes. Any other charge takes the change of the nearest one that was repeated.", "As the Fermi level rises through the gap, the defect's charge goes from +2 to +1, then 0. (+2/+1) lies 1.30 eV above the valence-band top and 0.37 eV below the conduction-band bottom. (+1/0) lies 1.39 eV above the valence-band top and 0.27 eV below the conduction-band bottom. No negative state was found to be stable in the gap.", "At a charge of +2, it has 4 Al at 2.64 to 2.73 Å, where Sb had 4 Al at 2.58 Å. At a charge of +1, with one unpaired electron, it has 3 Al at 2.51 to 2.58 Å, where Sb had 4 Al at 2.58 Å (of which 1 Al is now 3.55 Å away), and one Al atom has moved 0.7 Å away from the defect's site. At a charge of 0, it has 3 Al at 2.52 to 2.57 Å, where Sb had 4 Al at 2.58 Å (of which 1 Al is now 3.91 Å away), and lies 0.3 Å off the site, and one Al atom has moved 1.1 Å away from the defect's site.", "The defect's own relaxation in HSE06 gained 0.01 eV at +2, 0.02 eV at +1 and 0.01 eV at 0.", "At a charge of +1 the defect can capture a hole from the valence-band top, which frees 1.30 eV. The atoms then move, by 3.7 amu^½ Å in mass-weighted distance, and give 0.37 eV to phonons. By the forces that set off that motion, the phonons' mean energy is 28 meV. Any error in HSE06's gap passes into these energies. This hybrid's light, as it's calculated here, wasn't checked against measurement. In r²SCAN a larger supercell with four k-points makes the relaxation energy 56% higher. Neither cell's value is known to be right. This capture's own is the first cell's, so it and the distance, Huang–Rhys factor, barrier and emission that go with it can't be trusted. The zero-phonon line doesn't depend on it.", "The charge +1 is stable by only 0.04 eV, which is within this method's error, so it may not be stable at all."], "on DD-RSH-CAM": ["Our DFT code then relaxed the perfect cell and three of the defect's structures in DD-RSH-CAM, on the same lattice. The perfect cell's atoms moved by up to 0.01 Å, which gained 0.00 eV, and the defect's structures were given the same moves beforehand. The valence-band top and the gap of 1.78 eV are DD-RSH-CAM's by our DFT code for the crystal's own cell, whose atoms were relaxed likewise, but on a k-mesh and with its symmetry kept. That hardly changed the gap. DD-RSH-CAM's share of exact exchange falls from 100% at short range to 12% at long range, which is the inverse of the crystal's electronic permittivity, and is half way between at 0.4 Å.", "At each structure's end our DFT code searched for a lower electronic state, with the net spin free. The atoms were held in that search, so it can miss a state that is lower only once they have moved. For the states that count it found none more than 0.03 eV lower.", "With r²SCAN, VASP also relaxed the states that are stable or nearly so in a larger supercell, of 128 atoms whose images lie 16.2 Å apart, and corrected them likewise. That changed their energies by +0.09 eV at +2, +0.09 eV at +1 and +0.12 eV at 0. In that cell they and the perfect crystal were last relaxed with four k-points in place of one, which by itself changed their energies by up to 0.01 eV. DD-RSH-CAM wasn't run in that cell, and its energies at those charges are given the same changes. Any other charge takes the change of the nearest one that was repeated.", "As the Fermi level rises through the gap, the defect's charge goes from +2 to +1, then 0. (+2/+1) lies 1.34 eV above the valence-band top and 0.44 eV below the conduction-band bottom. (+1/0) lies 1.45 eV above the valence-band top and 0.34 eV below the conduction-band bottom. No negative state was found to be stable in the gap.", "That puts (+2/+1) 0.40 eV and (+1/0) 0.23 eV below HSE06's conduction-band bottom.", "At a charge of +2, it has 4 Al at 2.63 to 2.72 Å, where Sb had 4 Al at 2.58 Å. At a charge of +1, with one unpaired electron, it has 3 Al at 2.50 to 2.57 Å, where Sb had 4 Al at 2.58 Å (of which 1 Al is now 3.53 Å away), and one Al atom has moved 0.7 Å away from the defect's site. At a charge of 0, it has 3 Al at 2.51 to 2.56 Å, where Sb had 4 Al at 2.58 Å (of which 1 Al is now 3.91 Å away), and lies 0.3 Å off the site, and one Al atom has moved 1.0 Å away from the defect's site.", "The defect's own relaxation in DD-RSH-CAM gained 0.00 eV at +2, 0.02 eV at +1 and 0.01 eV at 0.", "At a charge of +1 the defect can capture a hole from the valence-band top, which frees 1.34 eV. The atoms then move, by 3.6 amu^½ Å in mass-weighted distance, and give 0.34 eV to phonons. By the forces that set off that motion, the phonons' mean energy is 28 meV. Any error in DD-RSH-CAM's gap passes into these energies. This hybrid's light, as it's calculated here, wasn't checked against measurement. In r²SCAN a larger supercell with four k-points makes the relaxation energy 56% higher. Neither cell's value is known to be right. This capture's own is the first cell's, so it and the distance, Huang–Rhys factor, barrier and emission that go with it can't be trusted. The zero-phonon line doesn't depend on it.", "The charge +1 is stable by only 0.05 eV, which is within this method's error, so it may not be stable at all."]}, "run_times": ["HSE06 single point, with a search for lower states, in our DFT code, 2 runs (64 atoms): 192 to 432 s each on 8 vCPUs (Intel Xeon).", "HSE06 relaxation, with a search for lower states, in our DFT code, 4 runs (64 atoms): 186 to 934 s each on 8 vCPUs (Intel Xeon).", "HSE06 band edges of the host in our DFT code, 2 runs (16 atoms): 21 to 51 s each on 16 vCPUs (AMD EPYC, Intel Xeon).", "HSE06 relaxation of the host's own cell in our DFT code (16 atoms): 30 s on 8 vCPUs (AMD EPYC).", "DD-RSH-CAM single point, with a search for lower states, in our DFT code, 2 runs (64 atoms): 157 to 386 s each on 8 vCPUs (AMD EPYC, Intel Xeon).", "DD-RSH-CAM relaxation, with a search for lower states, in our DFT code, 4 runs (64 atoms): 284 to 1,718 s each on 8 vCPUs (Intel Xeon).", "DD-RSH-CAM band edges of the host in our DFT code (16 atoms): 75 s on 16 vCPUs (Intel Xeon).", "DD-RSH-CAM relaxation of the host's own cell in our DFT code (16 atoms): 45 s on 8 vCPUs (AMD EPYC).", "HSE06 single point of a reference in our DFT code, 2 runs (2 atoms): 5 to 23 s each on 8 vCPUs (AMD EPYC).", "r²SCAN single point, with a search for lower states, in our DFT code, 4 runs (64 atoms): 47 to 72 s each on 8 vCPUs (AMD EPYC, Intel Xeon).", "r²SCAN single point of a reference in our DFT code, 2 runs (2 atoms): 3 to 5 s each on 8 vCPUs (AMD EPYC).", "G₀W₀ of the host in our DFT code (16 atoms): 87 s on 16 vCPUs (Intel Xeon).", "G₀W₀ of a doped supercell in our DFT code, 2 runs (64 atoms): 73 to 76 s each on 16 vCPUs (AMD EPYC)."]}